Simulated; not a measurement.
{"formula": "TiRuPdAl", "space_group": "P4mm", "property": "orbital make-up of the electronic states", "method": {"name": "r²SCAN, with Löwdin's projections of the states", "program": "our DFT code", "known_error": "In our tests on 61 crystals, our DFT code and VASP agreed within 0.05 eV on a centre and 1 point on a share nine times in ten, but another choice of orbitals often changes a share by 10 to 60% of itself, and typically moves a centre by 0.1 eV, or by 0.3 for an early metal's d and 0.7 for a metal's p."}, "notes": ["Our DFT code projects the states on free atoms' orbitals, made orthogonal by Löwdin's method, and our own script averages over energy, so counts and shares are approximate.", "A shell's centre is the mean energy of the middle 80% of its filled states, over all its element's atoms, and its marks are the means around their 10% and 90% points. Its count includes its share of the bonds, so a formally empty shell has one too.", "Energies are from the Fermi level, and states are counted down to −12 eV, or −17 for Ti 3d and Al 3p. A shell may have gaps between its marks, so its centre is a mean and needn't be a level. Weight in a distant band can pull a mark far out, and the centre too.", "Densities of states are of both spins, and are converged to about 5%, except beside narrow peaks and in dips. Those at the Fermi level are averaged over about 0.1 eV, so beside a steep edge they take in its tail.", "The rest of the states lies in shells that aren't named, such as most elements' outer s, or in no orbital, as between the atoms. Most metals' empty p shells aren't projected on, so their neighbours' counts and shares take in part of that weight."], "values": {"filled_shells": {"Ti 3d": {"electrons_per_atom": 2.7, "centre_eV": -3.02, "lower_mark_eV": -5.2, "upper_mark_eV": -0.8}, "Ru 4d": {"electrons_per_atom": 7.5, "centre_eV": -3.17, "lower_mark_eV": -5.2, "upper_mark_eV": -1.8}, "Pd 4d": {"electrons_per_atom": 9.2, "centre_eV": -4.36, "lower_mark_eV": -5.8, "upper_mark_eV": -2.5}, "Al 3p": {"electrons_per_atom": 2.2, "centre_eV": -4.18, "lower_mark_eV": -7.3, "upper_mark_eV": -1.1}}, "states_at_the_fermi_level_per_eV_per_atom": 0.47, "mean_states_per_eV_per_atom_in_ranges_from_the_fermi_level": {"−1.5 to 0 eV": 0.29, "−0.3 to 0 eV": 0.33, "0 to 0.3 eV": 0.83, "0 to 1.5 eV": 1.02}, "shares_at_the_fermi_level_percent": {"Ti 3d": 42, "Ru 4d": 25, "Pd 4d": 11, "Al 3p": 11, "the rest": 11}, "states_at_the_fermi_level_per_eV_per_atom_of_its_element": {"Ti 3d": 0.8, "Ru 4d": 0.47, "Pd 4d": 0.22, "Al 3p": 0.21}}, "structure": {"cell": {"a": 3.12, "c": 5.911}, "sites": [["Ti", "1a", 0, 0, 0], ["Ru", "1b", 0.5, 0.5, 0.2322], ["Pd", "1b", 0.5, 0.5, 0.7294], ["Al", "1a", 0, 0, 0.4857]], "relaxed_in": "r²SCAN", "starting_structure": "a calculated one from the Alexandria database"}, "ground_state": {"method": "r²SCAN", "program": "our DFT code", "energy_above_hull_meV_per_atom": 77, "magnetic_order": "none"}, "notes_on_the_results": {"notes": ["Within 1.5 eV of the Fermi level the density of states, per eV and atom and averaged over about 0.1 eV, is highest (1.75) at +0.45 eV. It stays above half of that from +0.18 to +0.58 eV. Within 1.5 eV of the Fermi level it is lowest (0.23) at −0.95 eV."]}, "run_times": {"this_property": ["Our DFT code, r²SCAN single point with density of states (4 atoms, 726 k-points, 4,851-point k-mesh for the density of states): 60 s on 4 vCPUs (Intel Xeon)."]}}